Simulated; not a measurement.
{"formula": "C17H17ClN2O3", "space_group": "P-1", "property": "doping limits", "method": {"name": "r²SCAN+rVV10 supercells of the charged native defects, at one k-point, corrected for their size, and set against HSE06's band edges", "program": "VASP 6.6.1, with our DFT code for the band edges and the permittivity, and pydefect 0.10.1 for the correction", "known_error": "Where two crystals' limits differed by 0.75 eV or more, the one with the lower value had reached the higher measured carrier density in 26 of 26 p-type pairs, mostly against three oxides, and 36 of 47 n-type ones, and in wide gaps the limits can be too hopeful by 0.7 eV or more."}, "notes": ["A limit is the Fermi level at which the first of these native defects costs nothing, and says nothing of whether a dopant dissolves or is shallow. The growth may be as rich in Cl as the element is at 0 K, and isn't limited by the hot gas.", "The remaining notes are on the crystal's structure and ground state.", "In a crystal of molecules, the gap in r²SCAN+rVV10 was typically 35 to 45% narrower than by G₀W₀ in our tests."], "caution": "Some of these results are doubtful; see the notes after them.", "values": {"host_band_gap_eV": 3.48, "p_type_limit_above_valence_band_eV": 0.93, "n_type_limit_below_conduction_band_eV": null, "growth_for_these_limits": "the only one that competing phases leave"}, "structure": {"cell": {"a": 8.297, "b": 9.509, "c": 11.107, "alpha": 112.41, "beta": 97.36, "gamma": 106.4}, "sites": [["C", "2i", 0.0124, 0.4633, 0.2704], ["C", "2i", 0.1009, 0.9589, 0.3169], ["C", "2i", 0.0781, 0.1029, 0.6707], ["C", "2i", 0.1038, 0.5289, 0.8399], ["C", "2i", 0.1259, 0.2681, 0.6715], ["C", "2i", 0.1493, 0.6498, 0.9719], ["C", "2i", 0.1649, 0.3999, 0.8151], ["C", "2i", 0.1788, 0.8751, 0.6742], ["C", "2i", 0.1951, 0.0293, 0.665], ["C", "2i", 0.2527, 0.6448, 0.0776], ["C", "2i", 0.3127, 0.2299, 0.1803], ["C", "2i", 0.3006, 0.1063, 0.235], ["C", "2i", 0.2668, 0.3942, 0.922], ["C", "2i", 0.2786, 0.2976, 0.611], ["C", "2i", 0.311, 0.5158, 0.0527], ["C", "2i", 0.307, 0.4174, 0.5648], ["C", "2i", 0.3934, 0.2189, 0.6141], ["H", "2i", 0.0132, 0.2681, 0.6091], ["H", "2i", 0.0404, 0.3517, 0.2312], ["H", "2i", 0.0449, 0.533, 0.6456], ["H", "2i", 0.045, 0.8035, 0.661], ["H", "2i", 0.1001, 0.7486, 0.9914], ["H", "2i", 0.1368, 0.5654, 0.3114], ["H", "2i", 0.2083, 0.1826, 0.0887], ["H", "2i", 0.2378, 0.8042, 0.604], ["H", "2i", 0.3079, 0.3419, 0.2556], ["H", "2i", 0.2855, 0.7403, 0.179], ["H", "2i", 0.3148, 0.9961, 0.1647], ["H", "2i", 0.3139, 0.2943, 0.9033], ["H", "2i", 0.3976, 0.155, 0.3307], ["H", "2i", 0.4372, 0.2593, 0.155], ["H", "2i", 0.3915, 0.5101, 0.1343], ["H", "2i", 0.3867, 0.8263, 0.4136], ["H", "2i", 0.4094, 0.666, 0.4484], ["O", "2i", 0.1271, 0.0579, 0.2573], ["O", "2i", 0.2137, 0.9141, 0.3545], ["O", "2i", 0.3586, 0.0965, 0.6526], ["N", "2i", 0.3212, 0.5173, 0.5265], ["N", "2i", 0.4555, 0.755, 0.4183], ["Cl", "2i", 0.3004, 0.9232, 0.8412]], "relaxed_in": "r²SCAN+rVV10", "starting_structure": "a measured one from the Crystallography Open Database"}, "ground_state": {"method": "r²SCAN+rVV10", "program": "our DFT code", "energy_above_hull_meV_per_atom": 246, "magnetic_order": "none"}, "notes_on_the_results": {"notes": ["The limits are from vacancies of C, H, O, N and Cl; interstitial C, H, O, N and Cl; the antisites C on H, C on O, C on N, C on Cl, H on C, H on O, H on N, H on Cl, O on C, O on H, O on N, O on Cl, N on C, N on H, N on O, N on Cl, Cl on C, Cl on H, Cl on O and Cl on N. Of the sites of C and H, only three each were calculated. Net charges are in brackets, with any spin. The elements' usual charges are no guide here, so each is taken with its electrons paired at growing charges of both signs, up to one that is too great for it, and beyond 4 only as far as its ions' full charges lead. Unpaired electrons are tried where one of those states has a level for them. A listed state needn't be the defect's stable one anywhere in the gap, and at a high charge may include carriers that the host traps beside it. A defect that rebuilds its bonds in a way that wasn't calculated may cost less, which would make a limit too hopeful. The supercell has 160 atoms, and its images lie 10.7 Å apart. There, at one mean-value k-point, away from Γ, VASP relaxed 595 defect structures with PBEsol, and then, with r²SCAN+rVV10, each defect's best at each charge that it held. A relaxation stops, often at its first step in the second functional, once it is predicted to gain under 4 meV more in the first or 8 meV in the second, and that gain is counted. One that runs out of steps may have up to 50 meV left. The size correction (after Kumagai and Oba) uses a static permittivity of 3.1 to 3.6 by axis.", "Aligned by the mean electrostatic potential, HSE06's valence-band top lies 0.40 eV below r²SCAN+rVV10's, and its conduction-band bottom 0.44 eV above r²SCAN+rVV10's, whose gap is 2.64 eV with the supercell's settings. The chemical potentials are bounded by the crystal's competing phases, calculated in our DFT code with r²SCAN+rVV10 at 0 K, and by H₂, N₂ and O₂ at 1000 K and 1 bar, with free energies from CODATA and the NIST-JANAF tables. Any lower form of its own formula is ignored. These energies put the crystal 246 meV per atom above its competing phases of other formulas, so it is taken as level with them, which narrows the chemical potentials' range or fixes them. No growth is in equilibrium with so unstable a crystal. Its own atoms' chemical potentials are on average 0.25 eV higher than those that are used, and one element's may be many times that, which could shift a limit either way.", "p-type limit: 0.93 eV, counted from the valence-band top into the gap. With the Fermi level there, N on C (+) costs nothing. This is with chemical potentials, counted from the elements at 0 K, of 0.00 eV for C, −0.32 eV for H, −2.56 eV for O, −0.56 eV for N and −2.39 eV for Cl, in equilibrium with elemental C, solid CH₄ from the Materials Project, solid H₂O from the Materials Project, solid NH₄Cl from the Materials Project and solid NH₃·H₂O. By these energies the crystal can't form from H₂, N₂ and O₂ at 1000 K and 1 bar (−0.71 eV for H, −1.03 eV for N and −1.10 eV for O).", "In that growth, with the Fermi level at the valence-band top, the formation energies, in the order in which the donors would pin it, are −0.93 eV for N on C (+), −0.90 eV for H on C (+), −0.21 eV for interstitial H (+), −0.17 eV for O on N (+), −0.01 eV for H on O (+), 0.16 eV for the N vacancy (+), 0.35 eV for the Cl vacancy (+), 0.91 eV for the H vacancy (+), 1.80 eV for O on H (+), 3.63 eV for interstitial C (2+), 1.83 eV for N on O (+), 3.76 eV for O on C (2+), 1.92 eV for Cl on O (+), 2.61 eV for Cl on N (+, spin 1/2), 2.65 eV for interstitial Cl (+), 2.84 eV for O on C (+, spin 1/2), 3.05 eV for interstitial C (+, spin 1/2), 3.11 eV for interstitial N (+), 3.13 eV for C on N (+), 3.79 eV for C on Cl (+), 5.05 eV for C on H (+) and 5.62 eV for Cl on C (+). Where a defect costs more at a greater charge, by these energies it never takes that charge with the Fermi level in the gap. For the O vacancy (2+), a lower form of interstitial Cl (+), a lower form of C on H (+), C on O (2+), H on N (2+), a lower form of O on C (2+), a lower form of O on H (+), N on H (2+), a lower form of Cl on C (+) and Cl on C (3+) there is only a rough estimate from PBEsol, by which each would pin the Fermi level later. N on C (+) has 1 H at 1.02 Å, where C had 1 H at 1.09 Å.", "n-type limit: not settled, since the atoms didn't settle around H on C (−), which might pin first. The structures that did settle put it at 1.75 eV or more, counted from the conduction-band bottom into the gap. With the Fermi level at that value, the Cl vacancy (−) costs nothing. This is in the same growth.", "In that growth, with the Fermi level at the conduction-band bottom, the formation energies, in the order in which the acceptors would pin it, are −1.75 eV for the Cl vacancy (−), −1.42 eV for N on O (−), −1.00 eV for the O vacancy (−, spin 1/2), −1.04 eV for the O vacancy (2−), −0.49 eV for H on O (−), −0.66 eV for H on O (2−, spin 1/2), −0.27 eV for N on C (−), −0.26 eV for O on Cl (−), −0.75 eV for interstitial H (3−), −0.32 eV for N on C (3−), −0.19 eV for O on H (2−, spin 1/2), 0.01 eV for interstitial H (4−, spin 1/2), 0.00 eV for O on H (−), 0.09 eV for interstitial H (−), 0.26 eV for O on N (2−, spin 1/2), 0.51 eV for the C vacancy (2−), 0.39 eV for C on N (−), 1.35 eV for Cl on H (3−, spin 1/2), 1.84 eV for O on C (4−), 0.50 eV for O on N (−), 0.50 eV for the H vacancy (−), 2.07 eV for C on O (4−, spin 1), 1.60 eV for O on C (3−, spin 1/2), 0.60 eV for the C vacancy (−, spin 1/2), 1.38 eV for Cl on O (2−, spin 1/2), 0.94 eV for N on Cl (−, spin 1/2), 1.99 eV for N on H (2−), 2.01 eV for Cl on H (2−), 2.07 eV for interstitial N (2−, spin 1/2), 3.20 eV for Cl on C (3−), 1.23 eV for interstitial Cl (−), 1.36 eV for N on H (−, spin 1/2), 2.75 eV for interstitial O (2−), 3.00 eV for C on H (2−, spin 1/2), 3.02 eV for interstitial C (2−), 1.53 eV for interstitial N (−), 1.58 eV for Cl on O (−), 3.31 eV for Cl on C (2−, spin 1/2), 2.02 eV for Cl on H (−, spin 1/2), 2.20 eV for the N vacancy (−), 2.23 eV for interstitial C (−, spin 1/2), 2.37 eV for C on Cl (−), 3.00 eV for interstitial O (−, spin 1/2) and 3.17 eV for C on H (−). Where a defect costs more at a greater charge, by these energies it never takes that charge with the Fermi level in the gap. For the C vacancy (4−), a lower form of interstitial C (2−), interstitial C (4−), a lower form of C on H (−), C on O (2−), O on C (2−), N on H (4−), Cl on C (−), a lower form of Cl on C (3−) and Cl on N (2−) there is only a rough estimate from PBEsol, by which each would pin the Fermi level later. Around the Cl vacancy (−), its nearest C (at first 1.81 Å away) moves about 0.05 Å outwards.", "HSE06 often falls short in a gap this wide. DD-RSH-CAM, a hybrid whose exact exchange follows the crystal's screening in r²SCAN, puts the band edges 5.3 eV apart, by our DFT code and without spin–orbit coupling. In oxides that is often 0.5 eV or more too wide. With its edges in place of HSE06's, the same defects would give a p-type limit of 1.82 eV. In our tests on four oxides and nitrides, published n-type limits lay within about 0.2 eV of DD-RSH-CAM's, and three p-type ones between the two hybrids'.", "The C vacancy (2+), the C vacancy (+), the H vacancy (3+), the H vacancy (2+), the O vacancy (4+), the O vacancy (3+), the N vacancy (3+), the N vacancy (2+), the Cl vacancy (3+), the Cl vacancy (2+), interstitial C (4+), interstitial C (3+), interstitial H (3+), interstitial H (2+), interstitial O (2+), interstitial O (+), interstitial N (3+), interstitial N (2+), interstitial Cl (3+), interstitial Cl (2+), C on H (3+), C on H (2+), C on O (4+), C on O (3+), C on N (3+), C on N (2+), C on Cl (3+), C on Cl (2+), H on C (3+), H on C (2+), H on O (3+), H on O (2+), H on N (4+), H on N (3+), H on Cl (2+), H on Cl (+), O on C (4+), O on C (3+), O on H (3+), O on H (2+), O on N (3+), O on N (2+), O on Cl (+), N on C (3+), N on C (2+), N on H (4+), N on H (3+), N on O (3+), N on O (2+), N on Cl (2+), N on Cl (+), Cl on C (2+), Cl on H (2+), Cl on H (+), Cl on O (3+), Cl on O (2+), Cl on N (2+), Cl on N (4+) and Cl on N (3+) are left out, since each doesn't hold that charge here, and takes electrons from the valence band or from distant atoms. The H vacancy (3−), the H vacancy (2−), the O vacancy (4−), the O vacancy (3−), the N vacancy (3−), the N vacancy (2−), the Cl vacancy (3−), the Cl vacancy (2−), interstitial H (2−), interstitial O (4−), interstitial O (3−), interstitial N (3−), interstitial Cl (3−), interstitial Cl (2−), C on H (3−), C on O (3−), C on O (5−), C on N (3−), C on N (2−), C on Cl (3−), H on C (3−), H on C (2−), H on O (3−), H on N (2−), H on N (−), H on Cl (2−), H on Cl (−), O on C (5−), O on H (3−), O on N (3−), O on Cl (3−), O on Cl (2−), N on C (2−), N on O (3−), N on O (2−), N on Cl (2−), Cl on H (4−), Cl on O (3−), Cl on N (4−) and Cl on N (3−) are left out, since each doesn't hold that charge here, and gives electrons to the conduction band or to distant atoms. Whether a defect holds a charge was tested only in PBEsol or r²SCAN, so a state that is left out might be held with the Fermi level between r²SCAN's band edge and HSE06's. One of the runs for C on O (2−) gave no usable energy, so a cheaper form may have been missed. A hole or an electron in a wide orbital that is made of a band's own states is taken to move with that band's edge from r²SCAN to HSE06. The formation energies above include that change, which is 0.81 eV for the Cl vacancy (+).", "The remaining notes are on the crystal's structure and ground state.", "The crystal's relaxation moved far from the starting structure.", "Its volume ends 8% smaller than in the measured structure from which it began. The calculation leaves out thermal and zero-point expansion."]}, "run_times": {"this_property": ["Our DFT code, r²SCAN single point, 2 runs (80 atoms): 20 s (60 k-points) and 29 s (12 k-points) on 16 vCPUs.", "Our DFT code, r²SCAN single point with band energies, 3 runs (80 atoms): from 35 s (12 k-points, bands at 81 k-points) to 62 s (12 k-points, bands at 70 k-points) on 16 vCPUs, summing to 2.5 min.", "Our DFT code, HSE06 single point with band energies (80 atoms, 12 k-points, bands at 4 k-points): 6.3 min on 32 vCPUs (Intel Xeon).", "Our DFT code, r²SCAN DFPT Γ-point phonons, permittivity and Born charges with their ground state (80 atoms, 36 k-points, further k-points of its own for the field's response): 36 min on 16 vCPUs (Intel Xeon).", "pydefect, finite-size charge corrections, 663 runs: 2 to 4 s each on 4 vCPUs, summing to 25 min.", "Our DFT code, r²SCAN DFPT permittivity and Born charges with their ground state (80 atoms, 36 k-points, further k-points of its own for the field's response): 85 s on 16 vCPUs (Intel Xeon).", "Our DFT code, RPA@r²SCAN dielectric matrix at one q-point with its ground state (80 atoms, 1 k-point, 3,126 empty bands, 100 eV screening cutoff): 2.2 min on 16 vCPUs (Intel Xeon).", "Our DFT code, DD-RSH-CAM single point (80 atoms, 12 k-points): 5.7 min on 32 vCPUs (Intel Xeon).", "Our DFT code, DD-RSH-CAM's screened stand-in single point with band energies (80 atoms, 12 k-points, bands at 3 k-points): 8.7 min on 32 vCPUs (Intel Xeon).", "Its runs, timed or not, include those on the perfect crystal, and any on an element, but not those behind its hull of competing phases."]}}